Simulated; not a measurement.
{"compound": "Ir4F20", "formula": "F20Ir4", "g_per_mol": 1148.8, "ligands_with_charges_guessed_from_their_bond_lengths": {"F": "[F-], bound 16 by 1 F, 4 by 1 F to 2 metal atoms in the start"}, "crystal": "This packing is hypothetical. The start is the measured structure of Rh4F20 (Morrell et al., 1973, Inorganic Chemistry 12 2640; COD 4343680), with its Rh replaced by Ir. A real crystal of the compound, if there is one, may pack or join in another way, which would probably make it less volatile. As it's used here, it's in P2_1/c and is made of molecules, with 2 F20Ir4 in a primitive cell.", "method": "Plane-wave PAW DFT in VASP 6.6.1, at 520 eV, without spin–orbit coupling. rev-vdW-DF2 relaxed the crystal, with its cell and in its starting symmetry unless a mode at Γ proved clearly unstable, and the free molecule. r²SCAN-D4, r²SCAN+rVV10 and, in all but the dearest crystals, PBE0-D4 are single points on those structures. The compound is taken to stay this crystal and to evaporate whole: melting, other crystal forms, the loss of a ligand and decomposition weren't calculated, so a value doesn't show that it can be sublimed. Each molecule is in a cube that keeps it over 9 Å from its images, with a dipole correction. The crystal's k-mesh is 3×2×2 for its energies, in a primitive cell of 5.5×9.9×12.4 Å. PBE0's exact exchange is cut off at 7 Å in both phases. No other size of molecule was tried in the vapour. Every method shares rev-vdW-DF2's harmonic vibrations. The crystal has no thermal expansion or disorder, which overstates the entropy of sublimation and the pressure. The gas is ideal, with one conformer and any mirror image. Above its melting point the real pressure is the liquid's, which is lower. The vibrations come from finite differences, of 0.015 Å in the gas and 0.015 Å in the crystal, in a cell of 96 atoms at one k-point, with Phonopy and no dipole–dipole correction. Imaginary modes count as real, and none as under 8 cm⁻¹.", "known_errors": ["In a check against measurements, rev-vdW-DF2 met our marks for enthalpies and temperatures, but missed our mark for changes between like compounds. They're mostly halides, carbonyls, cyclopentadienyls and β-diketonates, with no amide or alkoxide. Some vibrations, single points and gases' shapes were redone after its first scores.", "On 69 measured crystals the enthalpy's mean error was 13% in rev-vdW-DF2, 13% in r²SCAN-D4, 19% in r²SCAN+rVV10 and 11% in PBE0-D4, with biases of +8%, +3%, +17% and +3%. Part of that is the measurements', as two of one compound differ by 13% on average, in the 39 that have several. In rev-vdW-DF2 the change between 92 like pairs was off by 14 kJ/mol (81% of its mean size), with the right sign in 40 of the 53 changes of 10 kJ/mol or more.", "On 29, the kelvins at which a measured pressure is reached were off by 8%, 12%, 8% and 12%, in that order of methods, and the pressures by a mean 1.0, 1.6, 1.0 and 1.7 powers of ten. For the 16 metal-organics, hypothetical packings included, log10 of the calculated pressure over the measured one averaged +1.2, +1.9, +0.1 and +2.4, and 9 M(acac)3's entropies of sublimation were 12 to 20% too high, which r²SCAN+rVV10's high enthalpies offset.", "Hypothetical packings were off by 24% in 25 enthalpies and 15% in 6 temperatures, in rev-vdW-DF2. The worst temperature, ZrBr4's, was off by -44%.", "A second DFT program, our DFT code, repeated 44 early crystals' static energies on the same structures. It differed by a mean 1.5% in r²SCAN+rVV10, but was always lower in rev-vdW-DF2: by 4 to 7% for compounds with carbon, and by up to 18% for halides.", "In small crystals, 680 eV (six tested) or finer grids (five) moved the static energies by 0.6% at most. Another 3 Å on the least vacuum and the mesh's least repeat (eleven) moved them by up to 0.3%, or 2% in SbI3. A larger cell for the vibrations moved six crystals' entropies by up to 1.6%, and their lowest optical modes by up to 7%, but in 39 whose first cell had forces of over 0.04 eV/Å it moved the entropy by up to 6%, and in 17 of those a low mode by 10 to 58%. ", "For a random 30 early molecules of over 35 atoms, a longer search of the gas's shapes, from another seed, gained at most 0.6 kJ/mol (0.3% of the static energy). "], "spin": {"net_unpaired_electrons": "8", "about": "The lowest that a first search found in r²SCAN, for the molecule in its starting shape. It's held in both phases, with the crystal's molecules parallel. The others may differ in a metal's own spin, and so needn't be a ladder of couplings. A second search started with some metals' moments reversed or lowered, and the others are the lowest from both. The monomer's spin was chosen separately.", "others_in_kJ_per_mol_above_it": {"4 (partly opposed)": 0, "0 (opposed spins)": 0, "2 (partly opposed)": 26, "0": 276, "12": 438}}, "sublimation": [{"change": "Ir4F20, crystal → Ir4F20, gas", "static_energy_kJ_per_mol": {"rev-vdW-DF2": 118.9, "r²SCAN-D4": 129.1, "r²SCAN+rVV10": 161.3, "PBE0-D4": 108.6, "range": "52.7 kJ/mol, 41% of their mean size"}, "enthalpy_at_298_K_kJ_per_mol": {"rev-vdW-DF2": 114.0, "r²SCAN-D4": 124.2, "r²SCAN+rVV10": 156.4, "PBE0-D4": 103.7, "range": "52.7 kJ/mol, 42% of their mean size"}, "entropy_at_298_K_and_1_bar_J_per_mol_K": 259, "zero_point_change_kJ_per_mol": -3.6}, {"change": "1/4 Ir4F20, crystal → IrF5 (the monomer), gas", "static_energy_kJ_per_mol": {"rev-vdW-DF2": 165.3, "r²SCAN-D4": 182.6, "r²SCAN+rVV10": 195.3, "PBE0-D4": 180.9, "range": "30.0 kJ/mol, 17% of their mean size"}, "enthalpy_at_298_K_kJ_per_mol": {"rev-vdW-DF2": 159.9, "r²SCAN-D4": 177.2, "r²SCAN+rVV10": 189.9, "PBE0-D4": 175.5, "range": "30.0 kJ/mol, 17% of their mean size"}, "entropy_at_298_K_and_1_bar_J_per_mol_K": 212, "zero_point_change_kJ_per_mol": -5.0}], "vapour_pressure_over_the_crystal": {"°C": [25, 50, 100, 150], "log10_Pa": {"rev-vdW-DF2": [-1.5, 0.1, 2.5, 4.4], "r²SCAN-D4": [-3.2, -1.6, 1.1, 3.1], "r²SCAN+rVV10": [-8.9, -6.8, -3.4, -0.8], "PBE0-D4": [0.4, 1.8, 4.0, 5.7], "range": [9.3, 8.6, 7.4, 6.5]}, "K_at_which_it_is_133_Pa_(1_Torr)": {"rev-vdW-DF2": 364, "r²SCAN-D4": 397, "r²SCAN+rVV10": 501, "PBE0-D4": 330, "range": "171 K, 43% of their mean size"}, "share_of_the_molecules_there": {"Ir4F20": {"rev-vdW-DF2": 1.0, "r²SCAN-D4": 1.0, "r²SCAN+rVV10": 1.0, "PBE0-D4": 1.0}, "IrF5 (the monomer)": {"rev-vdW-DF2": 9.3e-10, "r²SCAN-D4": 3.9e-10, "r²SCAN+rVV10": 1.2e-06, "PBE0-D4": 1.7e-14}}}, "parts_of_the_first_static_energy_kJ_per_mol": {"parting_the_rigid_molecules_in_rev-vdW-DF2": 120.3, "their_relaxing_in_the_gas_in_rev-vdW-DF2": -1.4, "the_D4_term_of_r²SCAN-D4": 68.5, "the_D4_term_of_PBE0-D4": 130.3}, "in_rev-vdW-DF2": {"mean_bonds_Å": {"relaxed_crystal": {"Ir–F": 1.93}, "gas": {"Ir–F": 1.929}}, "crystal": {"density_g_per_cm3": 5.718, "short_contacts_between_molecules_Å": {"F···F": 2.85, "Ir···F": 3.55}, "lowest_optical_modes_at_Γ_cm-1": "29 33 33 38 39 41 43 44 49 51 54 57", "space_group": "P2_1/c", "hall_symbol": "-P 2ybc", "cell_Å_and_degrees": [5.517, 9.945, 12.361, 90.0, 100.307, 90.0], "fractional_sites": "Ir 0.5011 0.7530 0.9971; Ir 0.8052 0.5028 0.2018; F 0.7733 0.6680 0.9557; F 0.6865 0.9067 0.0462; F 0.2253 0.8216 0.0464; F 0.4057 0.8301 0.8571; F 0.9859 0.3479 0.2524; F 0.0732 0.5769 0.1492; F 0.8974 0.5871 0.3390; F 0.5188 0.4309 0.2400; F 0.6078 0.6712 0.1498; F 0.3004 0.5841 0.9492"}, "gas": {"Ir4F20": {"search": "The learned potential OrbMol-v2 relaxed 8 shaken starts, with any groups turned, and no other isomer tried. DFT relaxed the shape that it has in the crystal's start, and the potential's lowest. They ended within 0.3 kJ/mol.", "ligand_atoms_at_bonding_distance": "Ir has 6 F (×4)", "dipole_D": 0.0, "symmetry_within_0.3_Å": {"symmetry_number": 1}, "lowest_modes_cm-1": "17 35 47 51 53 65 66 70 93 94 103 107", "structure_Å": "Ir -0.864 1.617 -1.748; Ir -1.904 -1.840 -0.765; Ir 1.904 1.840 0.765; Ir 0.864 -1.617 1.748; F -1.841 1.588 -0.157; F -2.362 2.140 -2.755; F 0.180 1.442 -3.285; F -0.363 3.411 -1.513; F -2.328 -3.284 0.361; F -3.336 -0.838 -0.114; F -2.950 -2.566 -2.145; F -0.349 -2.680 -1.367; F 2.328 3.284 -0.361; F 3.336 0.838 0.114; F 2.950 2.566 2.145; F 0.349 2.680 1.367; F 1.841 -1.588 0.157; F 2.362 -2.140 2.755; F -0.180 -1.442 3.285; F 0.363 -3.411 1.513; F -1.460 -0.316 -2.046; F 0.765 0.975 -0.698; F -0.765 -0.975 0.698; F 1.460 0.316 2.046"}, "IrF5 (the monomer)": {"search": "The learned potential OrbMol-v2 relaxed 32 shaken starts, with its groups turned and its ligands swung about the metal. DFT relaxed the shape that it has in the crystal's start, and the potential's lowest. The first ended lower, by 3.6 kJ/mol. It had an imaginary mode, so it was pushed along that and it was relaxed again, which lowered it by 2.9 kJ/mol.", "net_unpaired_electrons": 2, "ligand_atoms_at_bonding_distance": "Ir has 5 F", "dipole_D_in_r²SCAN": 1.02, "symmetry_within_0.3_Å": {"symmetry_number": 2}, "lowest_modes_cm-1": "54 67 201 204 238 250 337 605 610 662 665 683", "structure_Å": "Ir 0.039 0.015 -0.044; F -1.050 -0.708 -1.378; F -1.450 0.669 0.924; F 1.250 0.787 1.149; F -0.375 -1.385 1.160; F 1.231 0.483 -1.407"}}}, "doubts": ["Some of these results are doubtful; see the notes after them."], "notes_on_the_results": {"doubts": ["One k-point may be too few for the crystal's vibrations (its gap is 0.1 eV, and their cell has forces of up to 0.01 eV/Å), so the entropy and its lowest modes are less sure."]}, "run_times": ["r²SCAN single point on a molecule, to choose its spin, in VASP, 14 runs (6 to 24 atoms): 46 to 939 s each on 16 vCPUs (AMD EPYC, Intel Xeon).", "rev-vdW-DF2 relaxation of a molecule in VASP, 9 runs (6 to 24 atoms): 519 to 6,305 s each on 16 vCPUs (AMD EPYC, Intel Xeon).", "a molecule's relaxation in VASP, with no result: 2,437 s on 16 vCPUs (AMD EPYC).", "rev-vdW-DF2 relaxation of a crystal and its cell in VASP (48 atoms): 5,414 s on 16 vCPUs (AMD EPYC).", "rev-vdW-DF2 force constants of a crystal by finite differences in VASP, 2 runs (96 atoms): 5,256 to 5,299 s each on 16 vCPUs (AMD EPYC, Intel Xeon).", "phonons and free energies from the force constants, in Phonopy (48 atoms): 4 s on 4 vCPUs (Intel Xeon).", "single points on a crystal, up to r²SCAN+rVV10, in VASP (48 atoms): 1,631 s on 16 vCPUs (AMD EPYC).", "single points on a crystal, up to PBE0, in VASP (48 atoms): 18,446 s on 32 vCPUs (AMD EPYC).", "rev-vdW-DF2 single point on a molecule in its crystal's shape, in VASP (24 atoms): 3,699 s on 16 vCPUs (AMD EPYC).", "a search of a molecule's shapes, with the learned potential OrbMol-v2, 3 runs (6 to 24 atoms): 19 to 20 s each on 8 vCPUs (AMD EPYC, Intel Xeon).", "rev-vdW-DF2 force constants of a molecule by finite differences in VASP, 4 runs (6 to 24 atoms): 1,012 to 3,678 s each on 16 vCPUs (AMD EPYC, Intel Xeon).", "single points on a molecule, up to r²SCAN+rVV10, in VASP, 4 runs (6 to 24 atoms): 184 to 4,593 s each on 16 vCPUs (AMD EPYC, Intel Xeon).", "single points on a molecule, up to PBE0, in VASP, 2 runs (6 to 24 atoms): 149 to 5,789 s each on 16 vCPUs (AMD EPYC)."]}